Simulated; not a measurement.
{"formula": "Ba5Ta4O15", "space_group": "P-3m1", "property": "relaxed structure and ground state", "method": {"name": "optB88-vdW", "program": "VASP 6.6.1", "in_general": "The crystal is relaxed with density functional theory in VASP, a plane-wave PAW code, using optB88-vdW, a nonlocal van der Waals functional, with spin. DFT starts from a learned potential's guess (PET-MAD or PET-OMat) where that lies near the starting structure, and from the starting structure too where the guess goes far. A few collinear magnetic orders are tried wherever a moment survives, and the relaxation keeps the starting symmetry unless such an order lowers it. All this is at 0 K, for perfectly ordered crystals, without zero-point energy, spin–orbit coupling or a Hubbard U. VASP gives the energies, forces and stresses, and our own optimiser moves the atoms and the cell, with the stress corrected for the finite cutoff."}, "structure": {"cell": {"a": 5.818, "c": 11.866}, "sites": [["Ba", "1a", 0, 0, 0], ["Ba", "2d", "1/3", "2/3", 0.2122], ["Ba", "2d", "1/3", "2/3", 0.5682], ["Ta", "2c", 0, 0, 0.3145], ["Ta", "2d", "1/3", "2/3", 0.8961], ["O", "3e", 0.5, 0, 0], ["O", "6i", 0.1643, 0.8357, 0.3872], ["O", "6i", 0.1683, 0.8317, 0.8087]], "relaxed_in": "optB88-vdW", "starting_structure": "a measured one from the Crystallography Open Database", "before_relaxation": {"space_group": "P-3m1", "cell": {"a": 5.789, "c": 11.82}, "sites": [["Ba", "1a", 0, 0, 0], ["Ba", "2d", "1/3", "2/3", 0.2128], ["Ba", "2d", "1/3", "2/3", 0.5696], ["Ta", "2c", 0, 0, 0.3141], ["Ta", "2d", "1/3", "2/3", 0.8971], ["O", "3e", 0.5, 0, 0], ["O", "6i", 0.1641, 0.8359, 0.3841], ["O", "6i", 0.1679, 0.8321, 0.8078]]}}, "values": {"volume_Å3_per_atom": 14.49, "density_g_per_cm3": 7.88, "formation_energy_eV_per_atom": -3.342, "band_gap_eV": 3.09, "least_direct_gap_eV": 3.11, "magnetic_order": "none"}, "measured": ["Measured at 298 K: a = 5.789 Å and c = 11.820 Å (Hojamberdiev et al., Dalton Transactions, 2016; COD 7039792). The relaxed volume is 1.4% larger. In the measured cell, the relaxed fractional coordinates put every atom within 0.04 Å of its measured place."], "notes_on_the_results": {"notes": ["Relaxed Ba₅Ta₄O₁₅: space group P-3m1, 24 atoms in the primitive cell, 14.49 Å³ per atom, 7.88 g/cm³", "Neighbours: Ba1 and Ba2 have 12 O at 2.69 to 3.03 Å [BaO₁₂ cuboctahedron]. Ba3 has 12 O (3 at 2.74, 6 at 2.96 and 3 at 3.30 Å) [BaO₁₂ anticuboctahedron]. Ta1 has 6 O (3 at 1.87 and 3 at 2.24 Å) [TaO₆ octahedron, uneven bonds, angles 82 to 100°]. Ta2 has 6 O (3 at 1.96 and 3 at 2.08 Å) [TaO₆ octahedron, angles 88 to 95°]. O1 has 2 Ta at 2.08 Å (180° apart) and 4 Ba (2 at 2.91 and 2 at 3.03 Å). O2 has 1 Ta at 1.87 Å and 4 Ba (1 at 2.69, 1 at 2.74 and 2 at 2.96 Å). O3 has 2 Ta at 1.96 and 2.24 Å (171° apart) and 4 Ba (1 at 2.83, 2 at 2.92 and 1 at 3.30 Å). The shortest Ba–Ta distance is 3.57 Å and Ba–Ba 3.73 Å.", "Formation energy: −3.342 eV per atom, from bcc Ba (space group Im-3m), bcc Ta (space group Im-3m) and O₂ molecules.", "Magnetism: no moments survive from a start with parallel spins.", "Band gap (optB88-vdW): 3.09 eV, indirect, from A to Γ. At their nearest, the two edges' k-points lie 0.26 Å⁻¹ apart. The least direct gap is 3.11 eV, at A."]}, "run_times": {"this_calculation": ["VASP, optB88-vdW single point, 2 runs (24 atoms): 4.8 min (75 k-points) and 8.6 min (36 k-points, spin-polarised, light settings) on 32 vCPUs (Intel Xeon).", "The learned potential PET-OMat, finite-difference Hessian to precondition DFT's relaxation (24 atoms): 12 s on 4 vCPUs (Intel Xeon).", "VASP, optB88-vdW relaxation (24 atoms, 36 k-points, 3 steps): 9.1 min on 32 vCPUs (Intel Xeon).", "VASP, optB88-vdW single point with band energies (24 atoms, 36 k-points, bands at 56 k-points): 2.5 min on 32 vCPUs (AMD EPYC).", "Together these used 13 vCPU-hours."]}}